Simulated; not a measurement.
{"formula": "Y2GeI2", "space_group": "R-3m", "property": "orbital make-up of the electronic states", "method": {"name": "r²SCAN+rVV10, with Löwdin's projections of the states", "program": "our DFT code", "known_error": "In our tests on 61 crystals, our DFT code and VASP agreed within 0.05 eV on a centre and 1 point on a share nine times in ten, but another choice of orbitals often changes a share by 10 to 60% of itself, and typically moves a centre by 0.1 eV, or by 0.3 for an early metal's d and 0.7 for a metal's p."}, "notes": ["Our DFT code projects the states on free atoms' orbitals, made orthogonal by Löwdin's method, and our own script averages over energy, so counts and shares are approximate.", "A shell's centre is the mean energy of the middle 80% of its filled states, over all its element's atoms, and its marks are the means around their 10% and 90% points. Its count includes its share of the bonds, so a formally empty shell has one too.", "Energies are from the valence-band top, and states are counted down to −17 eV. A shell may have gaps between its marks, so its centre is a mean and needn't be a level. Weight in a distant band can pull a mark far out, and the centre too.", "The shares of the highest filled and the lowest empty state are means over any states that are degenerate with them. Those within 0.3 eV can differ, since a flatter band nearby can outweigh that state.", "The rest of the states lies in shells that aren't named, such as most elements' outer s, or in no orbital, as between the atoms. Most metals' empty p shells aren't projected on, so their neighbours' counts and shares take in part of that weight.", "The d shell of Y is wide enough to take in part of the neighbours' states, so its weight in the filled states can be too high.", "These states are calculated without spin–orbit coupling, which would split I 5p.", "The remaining notes are on the crystal's structure and ground state.", "With spin–orbit coupling a gap in r²SCAN+rVV10 is usually too narrow, so it needn't be nearer the real one than the gap without."], "caution": "The crystal's structure or ground state is in some doubt; see the notes after the results.", "values": {"filled_shells": {"Y 4d": {"electrons_per_atom": 1.9, "centre_eV": null, "lower_mark_eV": null, "upper_mark_eV": -0.5}, "Ge 4s": {"electrons_per_atom": 1.4, "centre_eV": -7.6, "lower_mark_eV": -8.0, "upper_mark_eV": -6.6}, "Ge 4p": {"electrons_per_atom": 3.4, "centre_eV": -1.14, "lower_mark_eV": -2.6, "upper_mark_eV": -0.4}, "I 5p": {"electrons_per_atom": 5.3, "centre_eV": -3.5, "lower_mark_eV": -4.5, "upper_mark_eV": -2.4}}, "shares_within_0.3_eV_of_the_valence_band_top_percent": {"Ge 4p": 46, "Y 4d": 41, "I 5p": 11, "the rest": 1}, "shares_within_0.3_eV_of_the_conduction_band_bottom_percent": {"Y 4d": 89, "I 5p": 5, "Ge 4p": 3, "the rest": 3}, "shares_of_the_highest_filled_state_percent": {"Ge 4p": 46, "Y 4d": 36, "I 5p": 18, "the rest": 1}, "shares_of_the_lowest_empty_state_percent": {"Y 4d": 94, "I 5p": 3, "the rest": 3}}, "structure": {"cell": {"a": 4.215, "c": 31.629}, "sites": [["Y", "6c", 0, 0, 0.3824], ["Ge", "3a", 0, 0, 0], ["I", "6c", 0, 0, 0.221]], "relaxed_in": "r²SCAN+rVV10", "starting_structure": "a calculated one from the Materials Project"}, "ground_state": {"method": "r²SCAN+rVV10", "program": "our DFT code", "energy_above_hull_meV_per_atom": 0, "magnetic_order": "none"}, "notes_on_the_results": {"notes": ["Part of Y 4d lies far down, among the s bands, which pull its lower mark down to −7.9 eV, and can pull its centre too, which comes out at −2.40 eV, so neither is given as a value.", "The remaining notes are on the crystal's structure and ground state.", "In r²SCAN+rVV10, a gap as narrow as this crystal's is often half the real one, or less."]}, "run_times": {"this_property": ["Our DFT code, r²SCAN+rVV10 single point with density of states (5 atoms, 8×8×8 k-mesh, 15×15×15 k-mesh for the density of states): 37 s on 16 vCPUs (Intel Xeon)."]}}